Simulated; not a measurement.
{"formula": "Ca2Au4Al3", "space_group": "Cmce", "property": "Bader charges", "method": {"name": "r²SCAN, with Bader's analysis of the density", "program": "our DFT code", "known_error": "In our tests on over 100 crystals, our DFT code's and VASP's mean charges of an element differed by 0.01 e in the median, and by about 0.3 e at most, in perchlorates, where our DFT code's match a calculation with all the electrons."}, "notes": ["Sites are numbered by element in the order of the structure's list, and are given only where an element's atoms differ by 0.05 e or more.", "A Bader charge is not an oxidation state: in a salt it's usually smaller, and in an alloy it also counts how the atoms share the space.", "Our own script averages the atoms' charges, and gives any maximum of the density on a bond between two like atoms of a non-metal or metalloid to those atoms.", "Electrons between the atoms, as in an electride, count as an atom's unless the density has a maximum there.", "The values leave out spin–orbit coupling."], "values": {"mean_charges_e": {"Ca": 1.42, "Au": -1.89, "Al": 1.57}, "charges_of_unlike_sites_e": {"Au1": -1.6, "Au2": -2.17}, "mean_basin_volumes_Å3": {"Ca": 13.4, "Au": 30.2, "Al": 9.3}}, "structure": {"cell": {"a": 5.814, "b": 15.727, "c": 7.678}, "sites": [["Ca", "8f", 0, 0.1044, 0.4049], ["Au", "8e", 0.25, 0.4387, 0.25], ["Au", "8f", 0, 0.1822, 0.0283], ["Al", "4a", 0, 0, 0], ["Al", "8e", 0.25, 0.2703, 0.25]], "relaxed_in": "r²SCAN", "starting_structure": "a calculated one from the Alexandria database"}, "ground_state": {"method": "r²SCAN", "program": "our DFT code", "energy_above_hull_meV_per_atom": 25, "magnetic_order": "none"}, "run_times": {"this_property": ["Our DFT code, r²SCAN single point with Bader charges (18 atoms, 300 k-points): 24 s on 16 vCPUs (AMD EPYC)."]}}